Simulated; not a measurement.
{"formula": "Ga4SiSe7", "space_group": "Pc", "property": "electric field gradients and quadrupole couplings", "method": {"name": "r²SCAN+rVV10", "program": "dft", "known_error": "In our tests on 74 crystals, 83 quadrupole couplings of various elements lay typically 10% from the measured ones, and within 25% four times in five, though small ones can be far off."}, "notes": ["The gradients are for atoms at rest. Vzz is the tensor's principal value of largest size. A coupling is the size of eQVzz/h, for the isotope's tabulated quadrupole moment Q (Stone, IAEA, INDC(NDS)-0833, 2021). A site's number counts its element's sites in the structure's order.", "The remaining notes are on the crystal's structure and ground state.", "The gap in r²SCAN+rVV10 is typically 20 to 30% too narrow, by our tests."], "caution": "The crystal's structure or ground state is in some doubt; see the notes after the results.", "values": {"sites": {"Ga1": {"Vzz_1e21_V_per_m2": -4.17, "asymmetry": 0.46, "Vzz_axis": "towards a neighbouring Se", "isotope": "69Ga", "quadrupole_coupling_size_MHz": 17.2, "highest_NQR_line_MHz": 8.92}, "Ga2": {"Vzz_1e21_V_per_m2": -4.98, "asymmetry": 0.13, "Vzz_axis": "towards a neighbouring Se", "isotope": "69Ga", "quadrupole_coupling_size_MHz": 20.6, "highest_NQR_line_MHz": 10.3}, "Ga3": {"Vzz_1e21_V_per_m2": -4.71, "asymmetry": 0.39, "Vzz_axis": "towards a neighbouring Se", "isotope": "69Ga", "quadrupole_coupling_size_MHz": 19.5, "highest_NQR_line_MHz": 9.97}, "Ga4": {"Vzz_1e21_V_per_m2": -4.16, "asymmetry": 0.43, "Vzz_axis": "towards a neighbouring Se", "isotope": "69Ga", "quadrupole_coupling_size_MHz": 17.2, "highest_NQR_line_MHz": 8.87}, "Si": {"Vzz_1e21_V_per_m2": -4.01, "asymmetry": 0.3}, "Se1": {"Vzz_1e21_V_per_m2": -13.4, "asymmetry": 0.06}, "Se2": {"Vzz_1e21_V_per_m2": -14.7, "asymmetry": 0.2}, "Se3": {"Vzz_1e21_V_per_m2": -31.7, "asymmetry": 0.5}, "Se4": {"Vzz_1e21_V_per_m2": -18.6, "asymmetry": 0.04}, "Se5": {"Vzz_1e21_V_per_m2": -13.1, "asymmetry": 0.21}, "Se6": {"Vzz_1e21_V_per_m2": -28.1, "asymmetry": 0.43}, "Se7": {"Vzz_1e21_V_per_m2": -23.1, "asymmetry": 0.24}}}, "structure": {"cell": {"a": 7.483, "b": 6.718, "c": 13.011, "beta": 107.84}, "sites": [["Ga", "2a", 0, 0.081, 0], ["Ga", "2a", 0.2588, 0.4217, 0.5072], ["Ga", "2a", 0.3834, 0.2505, 0.2465], ["Ga", "2a", 0.5172, 0.0863, 0.0038], ["Si", "2a", 0.8777, 0.3075, 0.2257], ["Se", "2a", 0.0974, 0.0483, 0.1961], ["Se", "2a", 0.2162, 0.2509, 0.9231], ["Se", "2a", 0.3594, 0.413, 0.6961], ["Se", "2a", 0.5001, 0.2597, 0.4447], ["Se", "2a", 0.6242, 0.0524, 0.1999], ["Se", "2a", 0.7294, 0.2785, 0.9457], ["Se", "2a", 0.9602, 0.2566, 0.4271]], "relaxed_in": "r²SCAN+rVV10", "starting_structure": "a guess, made by putting other elements into another crystal's structure, and relaxing or resizing it with learned potentials"}, "ground_state": {"method": "r²SCAN+rVV10", "program": "dft", "energy_above_hull_meV_per_atom": 89, "magnetic_order": "none"}, "notes_on_the_results": {"notes": ["By Löwdin's projections, Ga1's p orbital along the axis of Vzz holds 0.60 electrons, and the two across it 0.57 each on average; Ga2's p orbital along the axis of Vzz holds 0.61 electrons, and the two across it 0.56 each on average; Ga3's p orbital along the axis of Vzz holds 0.60 electrons, and the two across it 0.56 each on average. These counts move charge from anions to cations, so they compare only between sites with like neighbours, and to about 0.03 electron. In our tests an imbalance of under 0.2 electron followed the gradient poorly.", "The remaining notes are on the crystal's structure and ground state.", "The crystal's relaxation moved far from the starting structure."]}, "run_times": {"this_property": ["r²SCAN+rVV10 single point with electric field gradients (24 atoms, 72 k-points): 46 s on 16 vCPUs (Intel Xeon).", "r²SCAN+rVV10 single point (24 atoms, 72 k-points): 39 s on 16 vCPUs (AMD EPYC).", "Together these used 23 vCPU-minutes."]}}